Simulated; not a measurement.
{"formula": "ErCo2B2", "space_group": "I4/mmm", "property": "plasma frequency and Fermi velocity", "method": {"name": "r²SCAN", "program": "Our DFT code and BoltzTraP2 26.3.1", "known_error": "In our tests on 28 metals, its plasma frequencies missed the measured ones by 13% in the median and were mostly too high, most of all in the magnets Fe and FeSn, at 1.7 and 2.6 times the measured."}, "notes": ["BoltzTraP2 interpolated the bands from 338 irreducible k-points. The sums over the Fermi surface are at 300 K, without spin–orbit coupling. The plasma frequency is Drude's, unscreened. All electrons are taken to have one mean free path λ, which isn't calculated. Correlations that make electrons heavier are left out.", "The remaining notes are on the crystal's structure and ground state.", "Er is calculated as trivalent, with its 4f electrons held in the core, so their moment and levels are left out. Its PAW file is pslibrary's, regenerated with an added f projector that was set by agreement with VASP."], "caution": "The crystal's structure or ground state is in some doubt; see the notes after the results.", "values": {"plasma_frequency_eV": 4.56, "rms_fermi_velocity_1e5_m_per_s": 5.53, "resistivity_times_mean_free_path_1e-16_ohm_m2": 13.5, "lowest_plasma_frequency_eV": 4.09, "highest_plasma_frequency_eV": 5.39, "resistivity_times_mean_free_path_along_best_axis_1e-16_ohm_m2": 9.63, "resistivity_times_mean_free_path_along_worst_axis_1e-16_ohm_m2": 17.0}, "structure": {"cell": {"a": 3.518, "c": 9.193}, "sites": [["Er", "2a", 0, 0, 0], ["Co", "4d", 0, 0.5, 0.25], ["B", "4e", 0, 0, 0.3501]], "relaxed_in": "r²SCAN", "starting_structure": "a calculated one from the Materials Project"}, "ground_state": {"method": "r²SCAN", "program": "our DFT code", "energy_above_hull_meV_per_atom": 0, "magnetic_order_without_4f_moments": "none"}, "notes_on_the_results": {"notes": ["The plasma frequency is 4.09 eV in the ab plane and 5.39 along c, with a root mean square of 4.56. On their own k-mesh, these sums have 0.30 states per eV and atom at the Fermi level.", "The resistivity times λ is 17.0 × 10⁻¹⁶ Ω m² in the ab plane and 9.63 along c, with a harmonic mean of 13.5.", "The remaining notes are on the crystal's structure and ground state.", "Learned potentials relaxed some other structures of this formula and put them higher, and DFT didn't calculate them, so one may still be lower."]}, "run_times": {"this_property": ["Our DFT code, r²SCAN single point with band energies, 3 runs (5 atoms, 864 k-points): from 9 s (bands at 153 k-points) to 11 s (bands at 338 k-points) on 4 vCPUs (AMD EPYC), summing to 29 s.", "BoltzTraP2, band interpolation and Boltzmann transport, 2 runs (5 atoms, 5 bands): 6 s (153 irreducible k-points) and 6 s (338 irreducible k-points) on 4 vCPUs (AMD EPYC).", "Together these used 2.7 vCPU-minutes."]}}